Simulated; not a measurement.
{"formula": "NiRhO4", "space_group": "I4_1md", "property": "magnetic moments under pressure", "method": {"name": "r²SCAN+U (U = 2.4 eV on Ni), from cells of slightly less and more volume with the shape and atoms relaxed, at 0 K", "program": "dft", "known_error": "In our tests of r²SCAN on three strongly magnetic metals, the net moment's fall with pressure was within 12% of the measured one in two of them, but three times too small in YFe₂, and in 29 crystals whose d ln m/d ln V was 1 or more, another meta-GGA found no magnetic order in half, and typically differed by a factor of two in the rest."}, "notes": ["The remaining notes are on the crystal's structure and ground state.", "r²SCAN+U can choose the wrong magnetic order, or give one to a crystal that really has none."], "caution": "Some of these results are doubtful; see the notes after them.", "structure": {"cell": {"a": 6.234, "c": 6.061}, "sites": [["Ni", "4a", 0, 0, 0], ["Rh", "4a", 0, 0, 0.4926], ["O", "8b", 0, 0.1958, 0.7437], ["O", "8b", 0, 0.197, 0.2452]], "relaxed_in": "r²SCAN+U (U = 2.4 eV on Ni)", "starting_structure": "a calculated one from the Alexandria database"}, "values": {"log_moment_slope_with_log_volume": 2.42, "hydrostatic_bulk_modulus_GPa": 202}, "ground_state": {"method": "r²SCAN+U", "program": "dft", "energy_above_hull_meV_per_atom": 83, "magnetic_order": "ferromagnetic"}, "notes_on_the_results": {"notes": ["With 2% less and more volume (steps of 0.02 in ln V), and the shape and atoms relaxed, in the same magnetic order, the pressure changes by +4.27 and −3.83 GPa, which is a bulk modulus of 202 GPa. Each 1% of volume changes a by 0.37% and c by 0.26%.", "The integral of the spin density's size, which is 0.29 μB per atom, changes by −4.74% when squeezed and by +4.96% when stretched, so d ln m/d ln V is 2.42. The net moment changes by −0.035 and +0.034 μB per formula unit.", "Its elastic constants didn't settle whether the structure is mechanically stable, and these results are for it with its symmetry kept.", "The remaining notes are on the crystal's structure and ground state.", "The crystal comes out as a metal with its U, which suits insulators: a U favours moments, and an order of charges or orbitals that would open a gap can be missed."]}, "run_times": {"this_property": ["r²SCAN+U relaxation in a fixed cell, 5 runs (12 atoms, 9×9×9 k-mesh, spin-polarised): from 23 s (4 steps) to 53 s (5 steps) on 16 vCPUs, summing to 3.1 min."]}}